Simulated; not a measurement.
{"formula": "Ag2ZnF5", "space_group": "Cmcm", "property": "Bader charges", "method": {"name": "r²SCAN, with Bader's analysis of the density", "program": "our DFT code", "known_error": "In our tests on over 100 crystals, our DFT code's and VASP's mean charges of an element differed by 0.01 e in the median, and by about 0.3 e at most, in perchlorates, where our DFT code's match a calculation with all the electrons."}, "notes": ["A Bader charge is not an oxidation state: in a salt it's usually smaller, and in an alloy it also counts how the atoms share the space.", "Our own script averages the atoms' charges, and gives any maximum of the density on a bond between two like atoms of a non-metal or metalloid to those atoms.", "Electrons between the atoms, as in an electride, count as an atom's unless the density has a maximum there.", "The remaining notes are on the crystal's structure and ground state.", "Without a U, r²SCAN can turn an insulating oxide or halide with moments into a metal.", "r²SCAN can give a metal moments that are too large, or that the real one lacks, and can choose the wrong order."], "caution": "The crystal's structure or ground state is in some doubt; see the notes after the results.", "values": {"mean_charges_e": {"Ag": 1.04, "Zn": 1.51, "F": -0.72}, "mean_basin_volumes_Å3": {"Ag": 18.0, "Zn": 9.0, "F": 14.5}}, "structure": {"cell": {"a": 4.317, "b": 10.899, "c": 10.53}, "sites": [["Ag", "8f", 0, 0.1466, 0.0831], ["Zn", "4c", 0, 0.8118, 0.25], ["F", "4c", 0, 0.2785, 0.25], ["F", "8f", 0, 0.0706, 0.6136], ["F", "8f", 0, 0.3227, 0.6101]], "relaxed_in": "r²SCAN", "starting_structure": "a calculated one from the Alexandria database"}, "ground_state": {"method": "r²SCAN", "program": "our DFT code", "energy_above_hull_meV_per_atom": 74, "magnetic_order": "antiferromagnetic", "kind_of_order_is_decided_in_this_method": false}, "notes_on_the_results": {"notes": ["The basins leave out 5% of the cell, where the density is under 0.001 electrons per bohr³.", "The remaining notes are on the crystal's structure and ground state.", "Another structure of this formula, one from Alexandria in space group Cc, lies 36 meV per atom below the crystal.", "The magnetic order is undecided, since the lowest states are too close to rank with confidence."]}, "run_times": {"this_property": ["Our DFT code, r²SCAN single point with Bader charges (16 atoms, 384 k-points, spin-polarised): 60 s on 16 vCPUs (AMD EPYC)."]}}